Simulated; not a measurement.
{"formula": "Cu2ZrF8", "space_group": "I222", "property": "orbital make-up of the electronic states", "method": {"name": "r²SCAN+U (U = 3 eV on Cu), with Löwdin's projections of the states", "program": "our DFT code", "known_error": "In our tests on eleven compounds of Cr to Ni, VASP's U, which acts on other orbitals than our DFT code's, gave the d states 1 to 9 points more of the valence edge, in one made the lowest empty state another band's, and moved the d states' centre up by up to 0.4 eV and the anion's p down by up to 0.6 in the five where those were compared, while another choice of orbitals often changes a share by 10 to 60% of itself."}, "notes": ["Our DFT code projects the states on free atoms' orbitals, made orthogonal by Löwdin's method, and our own script averages over energy, so counts and shares are approximate.", "A shell's centre is the mean energy of the middle 80% of its filled states, over all its element's atoms, and its marks are the means around their 10% and 90% points. Its count includes its share of the bonds, so a formally empty shell has one too.", "What a shell has below the lowest energy that is counted, as in the 2s bands of N, O and F, is left out, so its count can be short.", "Energies are from the valence-band top, and states are counted down to −12 eV. A shell may have gaps between its marks, so its centre is a mean and needn't be a level. Weight in a distant band can pull a mark far out, and the centre too.", "The U lowers the filled states of the shell that it acts on and raises the empty ones, so these figures depend on its size.", "The shares of the highest filled and the lowest empty state are means over any states that are degenerate with them. Those within 0.3 eV can differ, since a flatter band nearby can outweigh that state.", "The rest of the states lies in shells that aren't named, such as most elements' outer s, or in no orbital, as between the atoms. Most metals' empty p shells aren't projected on, so their neighbours' counts and shares take in part of that weight.", "The remaining notes are on the crystal's structure and ground state.", "In our tests on five chlorides and bromides, the gap in r²SCAN with a U was up to 1.5 eV too narrow. We have tested no fluoride, whose gap may be several eV too narrow.", "r²SCAN+U can choose the wrong magnetic order, or give one to a crystal that really has none."], "caution": "The crystal's structure or ground state is in some doubt; see the notes after the results.", "structure": {"cell": {"a": 5.043, "b": 5.401, "c": 9.962}, "sites": [["Cu", "4i", 0, 0, 0.2784], ["Zr", "2b", 0.5, 0, 0], ["F", "8k", 0.184, 0.1953, 0.5931], ["F", "8k", 0.2314, 0.1391, 0.8534]], "relaxed_in": "r²SCAN+U (U = 3 eV on Cu)", "starting_structure": "a calculated one from the Alexandria database"}, "values": {"filled_shells": {"Cu 3d": {"electrons_per_atom": 9.1, "centre_eV": -2.29, "lower_mark_eV": -4.7, "upper_mark_eV": -0.5}, "Zr 4d": {"electrons_per_atom": 1.4, "centre_eV": -3.63, "lower_mark_eV": -5.0, "upper_mark_eV": -1.6}, "F 2p": {"electrons_per_atom": 5.6, "centre_eV": -2.42, "lower_mark_eV": -4.5, "upper_mark_eV": -0.7}}, "shares_within_0.3_eV_of_the_valence_band_top_percent": {"F 2p": 54, "Cu 3d": 43, "the rest": 2}, "shares_within_0.3_eV_of_the_conduction_band_bottom_percent": {"Cu 3d": 77, "F 2p": 17, "Zr 4d": 2, "the rest": 3}, "shares_of_the_highest_filled_state_percent": {"Cu 3d": 52, "F 2p": 46, "the rest": 3}, "shares_of_the_lowest_empty_state_percent": {"Cu 3d": 77, "F 2p": 16, "Zr 4d": 3, "the rest": 4}}, "ground_state": {"method": "r²SCAN+U", "program": "our DFT code", "energy_above_hull_meV_per_atom": 37, "magnetic_order": "antiferromagnetic"}, "notes_on_the_results": {"notes": ["The remaining notes are on the crystal's structure and ground state.", "The electrons with a U may settle in several states, and this is the lowest that a search found in this cell."]}, "run_times": {"this_property": ["Our DFT code, r²SCAN+U single point with density of states (22 atoms, 75 k-points, 660-point k-mesh for the density of states, spin-polarised): 1.8 min on 16 vCPUs (AMD EPYC)."]}}